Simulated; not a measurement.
{"formula": "Hg3BeS4", "space_group": "I-42m", "property": "piezoelectric response", "method": {"name": "r²SCAN, from the Berry phases and stresses of strained cells, the Born charges and the vibrations at Γ, at 0 K", "program": "dft", "known_error": "In our tests of r²SCAN on three crystals like wurtzite, d₃₃ was 2 to 20% from the measured one, and a soft crystal's coefficients, or those whose electrons' and atoms' parts largely cancel, can be much further off."}, "notes": ["The coefficients are the independent ones of one domain, in Voigt's notation, with x along a and y in the plane of a and b. e is for a held strain, and d for a free crystal.", "The values leave out spin–orbit coupling."], "caution": "The crystal's structure or ground state is in some doubt; see the notes after the results.", "structure": {"cell": {"a": 5.661, "c": 11.19}, "sites": [["Hg", "2a", 0, 0, 0], ["Hg", "4d", 0, 0.5, 0.25], ["Be", "2b", 0, 0, 0.5], ["S", "8i", 0.2164, 0.2164, 0.39]], "relaxed_in": "r²SCAN", "starting_structure": "a calculated one from the Open Quantum Materials Database"}, "values": {"largest_longitudinal_e_C_per_m2": 0.64, "largest_longitudinal_d_pC_per_N": 11.0, "largest_shear_d_pC_per_N": 24.9, "size_of_hydrostatic_d_pC_per_N": 0.0, "largest_longitudinal_g_mV_m_per_N": 59.6, "largest_thickness_coupling_k2_percent": 2.2, "largest_shear_thickness_coupling_k2_percent": 9.3, "largest_clamped_film_e31f_C_per_m2": 0.75, "largest_harvesting_figure_GPa": 3.2, "e_C_per_m2": {"e14": -0.71, "e36": -0.24}, "d_pC_per_N": {"d14": -24.9, "d36": -7.3}, "elastic_constants_GPa": {"C11": 86.8, "C12": 58.0, "C13": 57.8, "C33": 83.9, "C44": 28.8, "C66": 33.4}}, "ground_state": {"method": "r²SCAN", "program": "dft", "energy_above_hull_meV_per_atom": 50, "magnetic_order": "none"}, "notes_on_the_results": {"notes": ["The longitudinal e is largest in size along (x, y, z) = (0.58, 0.58, 0.58), at −0.64 C/m². Of that, +0.99 comes from the electrons with the atoms held, and −1.63 from the atoms' shifts.", "A plate's most nearly longitudinal thickness vibration has a coupling k² of up to 2.2%, with the plate's normal along (x, y, z) = (0.58, 0.58, 0.58). Along it, the static permittivity with the cell held is 19.4, and the stiffness against stretching is 108 GPa. A shear thickness vibration's k² is up to 9.3%, with the normal along the lattice's [110]. Its motion is along (x, y, z) = (0.00, 0.00, 1.00), with an e of 0.71 C/m² in size and a stiffness at zero field of 28.8 GPa. The static permittivity along that normal is 19.5.", "In a film that its substrate holds in the plane, the transverse coefficient e₃₁,f, which is the charge on its faces for a stretch in the plane, is up to 0.75 C/m² in size, with the film's normal along (x, y, z) = (0.56, 0.56, 0.62). With that normal, e₃₁,f is +0.75 C/m² for a stretch along (x, y, z) = (−0.44, −0.44, 0.79), against +0.47 for one across that. Of the +0.75, −0.91 comes from the electrons with the atoms held, and +1.66 from the atoms' shifts, to which the vibration at 149 cm⁻¹ (68% S and 26% Hg, by kinetic energy) gives +0.95. The harvesting figure e₃₁,f²/ε is up to 3.2 GPa, with the normal along (x, y, z) = (0.56, 0.56, 0.62), where the film's relative permittivity is 19.9.", "In size, the largest longitudinal d is 11.0 pC/N, along (x, y, z) = (0.58, 0.58, 0.58). The largest voltage coefficient g of a plate with electrodes on its faces, which is d over the free crystal's permittivity, both along its normal, is 59.6 mV m/N, along (x, y, z) = (0.57, 0.57, 0.59). The largest shear coefficient of any cut is 24.9 pC/N in size, with the field along a, and the shear in the plane normal to the field. The crystal isn't polar, so an equal pressure on all sides gives no polarisation.", "The remaining notes are on the crystal's structure and ground state.", "Without spin–orbit coupling, a narrow gap in r²SCAN of a compound of Sb, Te, Hg or Tl can be too wide as well as too narrow."]}, "run_times": {"this_property": ["r²SCAN DFPT Γ-point phonons, permittivity and Born charges with their ground state (8 atoms, 200 k-points, 600-point k-mesh for the density and further k-points of its own for the field's response): 89 s on 16 vCPUs (AMD EPYC).", "r²SCAN single point with Berry-phase polarisation, 3 runs (8 atoms, 8×8×8 k-mesh): 55 to 79 s each on 4 vCPUs (AMD EPYC), summing to 3.4 min.", "r²SCAN single point with Berry-phase polarisation, 2 runs (8 atoms, 8×8×8 k-mesh): 34 to 42 s each on 16 vCPUs (AMD EPYC).", "Together these used 58 vCPU-minutes."]}}